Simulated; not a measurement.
{"title": "HCl splitting its H–Cl bond, from starts over Ga and NH, on bare GaN(10-10) (after 1 HCl)", "sort": "an anion's further protonation", "process": "chemical etching, by neutral molecules or atoms in a vacuum, with no ions, light or solvent", "equation": "*NH + HCl(g) → Cl (on 1 Ga) + *NH–H", "notation": "A star marks an atom that is bound to the rest of the solid, a dot a dangling bond, and (g) one molecule or atom in the gas. A cation is written with every halogen that touches it, shared ones included, and without its other anions, so that isn't its valence.", "surface": "bare GaN(10-10). The surface had already been through *Ga + *N + HCl(g) → *Ga–Cl + *N–H. Each earlier step gave the lowest such product that a search found, whatever its barrier.", "molecules": ["HCl, hydrogen chloride"], "series": [{"series": "A molecule parts over two of the surface's atoms (the etchant: HCl; the proton's relay: none; the earlier steps: 1 × HCl on one anion; the atoms to which its halves are drawn: a cation and NH)", "what_changes": "the surface and its site", "here": "bare GaN(10-10); Ga and NH"}, {"series": "A molecule parts over two of the surface's atoms (the etchant: HX; the proton's relay: none; the surface: bare GaN(10-10); the earlier steps: 1 × HX on one N; the atoms to which its halves are drawn: Ga and NH)", "what_changes": "the halogen X", "here": "Cl"}], "method": {"slab": "The slab was cut from the bulk crystal, with 4 bilayers and a bare, relaxed back. The lowest 2 are held. For this record DFT relaxed all but the 48 held atoms of the slab's 98 (Ga₄₈N₄₈HCl), in a periodic cell of 10.85 by 10.35 Å at 118° (0.99 nm²) that is 25 Å high. The cell's sides and the held atoms' places were set beforehand, with our DFT code, another plane-wave PAW code.", "dft": "Plane-wave PAW DFT in VASP 6.6.1, with a cutoff of 500 eV, the Γ point alone, Gaussian smearing of 0.01 eV and a dipole correction. Each gas is one molecule in a box, at the same cutoff. The PAW datasets are VASP's Cl_h, Ga_d, H_GW and N_GW_new, whose projectors are applied in real space on slabs. Structures were converged on r²SCAN+rVV10's own forces, to 0.03 eV/Å unless a doubt says otherwise, by our optimiser, in which a learned potential only chooses the next point. Each energy is then a single point from a fresh start, with its total moment held at a whole number. Where a closed shell on a slab had orbitals that polarise easily, or a narrow gap, a start with opposed moments was tried too, and a triplet if that won, if the gap was narrow or, in r²SCAN+rVV10, if one atom had filled and empty levels close together. A molecule with a small gap was tried at other total moments. Other methods began from r²SCAN+rVV10's moments, and on a slab kept an open shell's total. The lowest state is given, and that search can miss a lower one. The values in HSE06-D3(BJ), rev-vdW-DF2 and RPBE are such single points on r²SCAN+rVV10's structures, and not those methods' own minima or saddles. RPBE has no dispersion term, so can put a state that dispersion binds, as it does a large adsorbed molecule, far too high. Short launches in RPBE start each run, seed its spins, and print the charges of r²SCAN+rVV10's orbitals, which they then hold still. Their energies and forces, of which VASP can warn, aren't used. HSE06's exact exchange is on VASP's coarser grid (PRECFOCK = Fast), which by an estimate puts about 1% of such cases off by 0.02 to 0.05 eV, or over 10% of a small value.", "search": "Paths were searched with the potential PET-MAD (PET-MAD-S 1.6, learned from r²SCAN without spin), with D3(BJ) added. From 6 choices of reacting atoms it relaxed 286 poses with the bonds half made, tried to climb from 8 of them to saddles, and drove the bonds from 30 other starts, and found 3 paths, repeats included. The choices were of these sorts: over two bonded atoms; over two atoms that aren't bonded. 2 of the lowest paths were then tried in DFT. A path, or another reaction altogether, may exist. Beside those counts, a second search from 28 new starts, with another learned potential, offered DFT one further path. DFT also relaxed an adsorbed form that an earlier search had met on this surface, for this step or another. That gave the adsorbed complex.", "zero_point_terms": "They are harmonic, from the vibrations of 11 atoms at and around the reacting bonds, with all the others held. DFT's are from central differences of 0.03 Å, which soften the turning of an X–H, so that a free H₂'s or HF's reads up to about 200i cm⁻¹. "}, "known_errors": ["This sort of step hasn't been checked against measurements. Where 17 saddles from the same search were set against experiments, mostly for small molecules on silicon and metals, r²SCAN+rVV10's energy from the gas was off by 0.38 eV on average (70% of their mean size), and too low in 16. These checks, and any counts of repeated searches, are from calculations in our DFT code, another code. The quickest 26 of 28 steps that were searched afresh in both codes had the same sort of outcome, though in one a search found only a part of the path. Their r²SCAN+rVV10 barriers and other energies differed by a mean 0.018 eV (under 2%), and by at most 0.05 eV but for two reaction energies (0.13 and 0.28 eV), whose searches probably found different products. The other 2 weren't compared.", "In a random 44 steps with a whole barrier, a harder search from another seed moved that by a mean 0.04 eV (3%), and lowered no highest saddle by over 0.05 eV, but in two it found only a barrier 0.3 or 0.5 eV (5 or 48%) higher. Of eight with a partial or stray path, it lowered one by 1.05 eV (75% of those barriers' mean). Of 11 with no barrier, it gave a saddle in one. ", "Energies are electronic ones, extrapolated to no smearing, with no zero-point, thermal or entropy terms and no spin–orbit coupling. They hold for this slab and coverage, and the slab's size wasn't varied for this case.", "A surface that earlier steps prepared may not be in its lowest form. "], "reacting_bonds": {"mechanism_searched": "The molecule's Cl is drawn towards Ga, but may end elsewhere. Its H goes to NH.", "where_the_product's_search_began": "over two atoms that aren't bonded", "bonds_to_form": ["N91–H100"], "bonds_to_break": ["Cl99–H100"], "pairs_that_the_search_drew_together": ["Ga86–Cl99"]}, "outcome": "No path for this step was found, so the barrier is unknown. The search ended thus: “It reacted in another way first.” The product is the lowest that a separate search with the potential found, relaxed by DFT.", "values": [{"quantity": "barrier", "definition": "No path was found.", "eV": null}, {"quantity": "adsorption energy", "definition": "The energy of the adsorbed complex less that of the reactants apart. It's negative where the gas binds, before it reacts. Only places near the reacting sites were searched.", "eV": {"r²SCAN+rVV10": -0.82, "HSE06-D3(BJ)": -0.78, "rev-vdW-DF2": -0.72, "RPBE": -0.22}, "agreement": "The slab's 3 methods with dispersion agree on the sign, and span 0.10 eV, or 12% of r²SCAN+rVV10's value. RPBE, without dispersion, has the same sign as r²SCAN+rVV10.", "zero_point_term_to_add_eV": {"r²SCAN+rVV10": 0.03}}, {"quantity": "reaction energy", "definition": "The energy of the surface after the step less that of the reactants apart. It's negative where the step releases energy.", "eV": {"r²SCAN+rVV10": -1.62, "HSE06-D3(BJ)": -1.68, "rev-vdW-DF2": -1.42, "RPBE": -1.05}, "agreement": "The slab's 3 methods with dispersion agree on the sign, and span 0.26 eV, or 16% of r²SCAN+rVV10's value. RPBE, without dispersion, has the same sign as r²SCAN+rVV10.", "zero_point_term_to_add_eV": {"r²SCAN+rVV10": 0.15}}], "states": {"about": "All of these are r²SCAN+rVV10's, unless a key names another method. An atom's number is its place in the cell, and a bonded neighbour is any atom within about 1.3 times the sum of the covalent radii, which at a saddle can be a mere contact. Energies count from the surface before the step, with any arriving gas far away. Stiff vibrations are the harmonic ones above 1300 cm⁻¹, of the atoms around the reacting bonds alone. A slab's gap and edges are those of the whole thin slab at its k-points, surface states and underside included, so they aren't the material's own. Where a molecule has no bound empty level, its LUMO is a state of its box. The dipole is the whole cell's, and is positive where its positive end is on top. Bader's charges are from VASP's smooth valence density, in basins that critic2 found, and in tests lay up to 0.23 e from those of our DFT code (about 6% of Si's, and 10% of H's). ", "in_order": [{"state": "the surface before the step", "is": "a minimum", "stiff_vibrations_per_cm": [3429], "bonded_neighbours_Å": {"Ga86": "N92 1.80, N80 1.90, N82 1.90", "N91": "H98 1.02, Ga76 1.94, Ga74 1.94, Ga85 1.95"}, "bader_charges_e": {"Ga86": 1.49, "N91": -1.52}, "gap_eV": {"r²SCAN+rVV10": 1.99, "HSE06-D3(BJ)": 2.89}, "band_edges_from_the_vacuum_eV": {"r²SCAN+rVV10": {"highest_filled": -6.34, "lowest_empty": -4.35}, "HSE06-D3(BJ)": {"highest_filled": -6.82, "lowest_empty": -3.93}}, "dipole_e_Å": -0.26}, {"state": "the arriving gas", "is": "a molecule of HCl", "lengths_Å": {"Cl99–H100": 1.28}, "stiff_vibrations_per_cm": [2979], "bonded_neighbours_Å": {"Cl99": "H100 1.28", "H100": "Cl99 1.28"}, "bader_charges_e": {"Cl99": -0.3, "H100": 0.3}, "homo_lumo_gap_eV": {"r²SCAN+rVV10": 7.79, "HSE06-D3(BJ)": 8.3}}, {"state": "the adsorbed complex", "is": "a minimum off the path, the lowest that was found with the gas whole, which may lie at another site", "energy_eV": -0.82, "lengths_Å": {"Cl99–H100": 1.39, "Cl99–Ga87": 2.45, "H100–Cl97": 1.82}, "stiff_vibrations_per_cm": [1689, 3441], "bonded_neighbours_Å": {"Ga87": "N93 1.84, N81 1.93, N83 1.93, Cl99 2.45", "Cl97": "Ga85 2.26", "Cl99": "H100 1.39, Ga87 2.45", "H100": "Cl99 1.39"}, "bader_charges_e": {"Ga87": 1.58, "Cl97": -0.58, "Cl99": -0.43, "H100": 0.41, "sum over the atoms from the gas": -0.02}, "gap_eV": {"r²SCAN+rVV10": 2.01, "HSE06-D3(BJ)": 2.91}, "dipole_e_Å": -0.01, "other_bonds_since_the_reactants": "Ga87–Cl99 formed"}, {"state": "the surface after the step", "is": "a minimum", "energy_eV": -1.62, "lengths_Å": {"N91–H100": 1.03, "Cl99–H100": 2.26, "Ga86–Cl99": 2.19}, "stiff_vibrations_per_cm": [1581, 3268, 3450], "bonded_neighbours_Å": {"Ga86": "N92 1.92, N80 1.99, N82 1.99, Cl99 2.19", "N91": "H98 1.02, H100 1.03, Ga74 1.94, Ga76 1.94", "Cl99": "Ga86 2.19", "H100": "N91 1.03"}, "bader_charges_e": {"Ga86": 1.64, "N91": -1.43, "Cl99": -0.62, "H100": 0.47, "sum over the atoms from the gas": -0.15}, "gap_eV": {"r²SCAN+rVV10": 2.04, "HSE06-D3(BJ)": 2.95}, "band_edges_from_the_vacuum_eV": {"r²SCAN+rVV10": {"highest_filled": -6.67, "lowest_empty": -4.63}, "HSE06-D3(BJ)": {"highest_filled": -7.19, "lowest_empty": -4.23}}, "dipole_e_Å": -0.44, "other_bonds_since_the_reactants": "Ga85–N92 formed, and Ga85–N91 parted"}]}, "structures": {"about": "Positions in Å of the reacting groups and the atoms that hold them, with the vacuum along +z. The minima and saddles are r²SCAN+rVV10's. The slab is periodic in its plane, so two bonded atoms may be printed a cell apart.", "the surface before the step": "Ga74 -0.03 -0.04 14.28; Ga76 2.83 1.52 14.28; N80 -0.92 1.68 14.25; N82 1.87 3.20 14.24; Ga85 2.63 -1.53 15.19; Ga86 0.08 3.18 14.85; N91 1.70 0.18 15.10; N92 -0.77 4.74 15.10; H98 1.57 0.43 16.09", "the surface after the step": "Ga74 -0.07 0.04 14.30; Ga76 2.80 1.59 14.30; N80 -0.92 1.80 14.26; N82 1.79 3.27 14.26; Ga85 -1.80 6.66 15.34; Ga86 0.04 3.26 15.19; N91 1.56 0.45 15.27; N92 -0.87 4.94 14.98; H98 2.00 -0.35 15.72; Cl99 0.36 2.70 17.29; H100 1.26 1.01 16.09"}, "run_times": ["search for the lowest product with the learned potential PET-MAD and D3(BJ), 2 runs (98 to 100 atoms): 264 to 325 s each on 16 vCPUs (AMD EPYC).", "r²SCAN+rVV10 relaxation in VASP, with the learned potential PET-MAD choosing the steps, 3 runs (96 to 98 atoms): 570 to 798 s each on 16 vCPUs (AMD EPYC, Intel Xeon).", "r²SCAN+rVV10 single point in VASP, after a rough start in RPBE, 10 runs (96 to 100 atoms): 271 to 544 s each on 32 vCPUs (AMD EPYC, Intel Xeon).", "r²SCAN+rVV10 relaxation of a molecule in VASP, with the learned potential PET-MAD choosing the steps (2 atoms): 57 s on 8 vCPUs (AMD EPYC).", "r²SCAN+rVV10 single point of a molecule in VASP, after a rough start in RPBE (2 atoms): 91 s on 8 vCPUs (AMD EPYC).", "relaxations with the learned potential PET-MAD and D3(BJ) (98 atoms): 146 s on 8 vCPUs (AMD EPYC).", "search for the step's paths with the learned potential PET-MAD and D3(BJ), 2 runs (100 atoms): 2,762 to 6,056 s each on 16 vCPUs (AMD EPYC).", "starts for a second search with the learned potential PET-MAD and D3(BJ), 2 runs (100 atoms): 311 to 331 s each on 8 vCPUs (AMD EPYC).", "searches for saddles and their ends with a learned potential, and not DFT, 2 runs (100 atoms): 79 to 93 s each on one shared H100.", "single points on a second search's paths with the learned potential PET-MAD and D3(BJ), 2 runs (100 atoms): 43 to 74 s each on 4 vCPUs (AMD EPYC).", "r²SCAN+rVV10 relaxation in VASP, with the learned potential PET-MAD choosing the steps, 7 runs (98 to 100 atoms): 284 to 1,025 s each on 32 vCPUs (AMD EPYC).", "r²SCAN+rVV10 search for saddles and their ends in VASP, with the learned potential PET-MAD choosing the steps, 2 runs (100 atoms): 10,463 to 16,361 s each on 32 vCPUs (AMD EPYC).", "rev-vdW-DF2 single point of a molecule in VASP, after a rough start in RPBE (2 atoms): 48 s on 8 vCPUs (AMD EPYC).", "RPBE single point of a molecule in VASP, after a rough start in RPBE (2 atoms): 26 s on 8 vCPUs (AMD EPYC).", "HSE06-D3(BJ) single point of a molecule in VASP, after a rough start in RPBE (2 atoms): 37 s on 8 vCPUs (AMD EPYC).", "rev-vdW-DF2 single point in VASP, after a rough start in RPBE, 3 runs (98 to 100 atoms): 221 to 443 s each on 16 vCPUs (AMD EPYC, Intel Xeon).", "RPBE single point in VASP, after a rough start in RPBE, 3 runs (98 to 100 atoms): 367 to 554 s each on 16 vCPUs (AMD EPYC, Intel Xeon).", "HSE06-D3(BJ) single point in VASP, after a rough start in RPBE, 3 runs (98 to 100 atoms): 707 to 874 s each on 32 vCPUs (AMD EPYC, Intel Xeon).", "r²SCAN+rVV10 force constants by finite differences in VASP, 3 runs (98 to 100 atoms): 4,436 to 8,231 s each on 32 vCPUs (AMD EPYC).", "r²SCAN+rVV10 force constants by finite differences in VASP (2 atoms): 359 s on 8 vCPUs (AMD EPYC)."]}